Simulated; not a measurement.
{"formula": "YScZnGa", "space_group": "F-43m", "property": "optical response and colour of a metal", "method": {"name": "r²SCAN", "program": "dft", "known_error": "In our tests on 21 metals, its reflectance near 633 nm missed the measured one by 4 percentage points in the median, but by 19 to 28 in copper, TiN and AuAl₂, and in an earlier test by 38 in VN."}, "notes": ["The spectrum is that of independent particles, without local fields or spin–orbit coupling. The free electrons' damping isn't calculated, but taken as 0.1 eV. The transitions between bands are smeared by 0.1 eV, and their lifetimes, which would smooth peaks and dips, are left out.", "A reflectance is a flat surface's at normal incidence, and the colour is that of its mirror reflection in daylight. They and ε are means over polarisations. The film is free-standing and has that mean ε, and the sunlight is AM1.5G. The sphere is far smaller than the wavelength, and a value for a range is a mean over photon energy. The dip is the lowest clear local minimum from 390 to 750 nm, and its place is only rough.", "The lowest plasmon is taken as the first energy at which ε₁ rises through zero with an ε₂ under 2, or under 5 if that zero is sharp. The strongest peak of energy loss can lie far higher. Over 8 eV ε₁ often grazes zero, so the plasmon can be many eV wide, and another zero could have counted. Its energy hasn't been tested against measurement."], "structure": {"cell": {"a": 6.903}, "sites": [["Y", "4a", 0, 0, 0], ["Sc", "4b", 0.5, 0.5, 0.5], ["Zn", "4c", 0.25, 0.25, 0.25], ["Ga", "4d", 0.75, 0.75, 0.75]], "relaxed_in": "r²SCAN", "starting_structure": "a calculated one from the Alexandria database"}, "values": {"unscreened_plasma_energy_of_free_electrons_eV": 3.65, "lowest_plasmon_eV": 13.62, "interband_onset_eV": 0.39, "reflectance_percent": {"450 nm": 50, "550 nm": 55, "633 nm": 56, "650 nm": 56}, "permittivity_at_633_nm": {"ε1": 1.6, "ε2": 25}, "dip_in_reflectance": {"wavelength_nm": 470, "reflectance_percent": 49}, "interband_ε2": {"0.5 eV": 12, "0.75 eV": 14, "1 eV": 15, "1.25 eV": 20, "1.5 eV": 33, "2 eV": 24, "3 eV": 18, "5 eV": 8.8}, "colour_CIELAB": {"L*": 79, "a*": 0, "b*": 4, "C*": 4}, "sunlight_absorbed_by_an_opaque_piece_percent": 46, "daylight_through_a_10_nm_film_percent": 21, "absorption_of_a_small_sphere_in_water_um2_per_um3": {"400 to 700 nm": 13, "700 to 1350 nm": 3.5}, "mean_interband_ε2_from_800_to_2500_nm": 20}, "ground_state": {"method": "r²SCAN", "program": "dft", "energy_above_hull_meV_per_atom": 55, "magnetic_order": "none"}, "notes_on_the_results": {"notes": ["The mean ε₁ first rises through zero at 0.56 eV, but with an ε₂ of 30 that is too damped to count as a plasmon. The lowest zero that is sharp, or has little loss, is the plasmon at 13.62 eV.", "Up to 8 eV, the mean ε₂ of the transitions between bands has local peaks of 25 at 0.6 eV, 35 at 1.6 eV and 9.2 at 5.1 eV. It first reaches 1 at 0.39 eV. A clear window, in which it stays under 1 just above the plasmon, is looked for only where the plasmon lies under 5 eV.", "Between 0.5 and 5 eV, a small sphere of it in water absorbs with its most prominent peak at 4.60 eV, where its cross-section for each volume is 67 μm² per μm³ and ε is −1.7 + 6.9i. The sphere's plasmon needs ε₁ near −3.5 and a small ε₂."]}, "run_times": {"this_property": ["r²SCAN single point with independent-particle optics (4 atoms, 9×9×9 k-mesh, 60 bands, k·p interpolation between the k-points): 24 s on 4 vCPUs (AMD EPYC)."]}}